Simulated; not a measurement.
{"material": "amorphous SiO₂/largely crystalline HfO₂ with an oxide layer of 75% Te and 25% Dy", "family": "dipole layers between amorphous silica and largely crystalline hafnia", "design": {"dopant": "Te", "codopant": "Dy", "share": 25}, "added_cations_1e14_per_cm2": {"Dy": 1.81, "Te": 5.44}, "method": "Learned potentials made this structure. NEP89 quenched the two films, and PET-MAD relaxed them, and then, with every mass set to 25 u, melted the middle of the stack at 5000 K, held it at 3200 K for 4.5 ps, cooled it to 1400 K in 9 ps and then to 100 K, and relaxed it. r²SCAN in our DFT code at 500 eV (PAW, Γ point, dipole correction) then relaxed it for up to 12 steps, towards 0.12 eV/Å. Atoms tagged 0 stayed where the potentials put them, and those tagged 2 moved as one body. The undoped stacks' and crystalline oxides' values were calculated beforehand in our DFT code, with the same PAW files. A threshold shift is the vacuum step of a blank, which is the same stack with a layer of HfO₂, less this stack's. The learned potential is poor for open 4f shells, so it melted Y in place of Dy, and only the DFT relaxation tells the two apart. There Dy is trivalent, with its 4f electrons held in the core, so their levels are left out of the gap.", "check_against_measurements": "This method missed its check: for six elements, differences between mean shifts were 0.32 V off, where 0.25 was allowed and predicting no change gives 0.44. That supports a large change's direction, and not its size. The other quantities are unchecked. Measured with Dy alone, in other stacks: about −0.25 V from a 1 nm cap, of which an unknown share reached the interface (Van Elshocht et al., Journal of Vacuum Science and Technology B 27, 209, 2009). No measured shift was compared for Te.", "limits": "There is no silicon channel, gate metal or fixed charge, and the layer was put at the interface by hand. The potentials have no explicit long-range electrostatics. PET-MAD's energies favour large dipoles more than r²SCAN's do, so it probably exaggerates differences between layers. The slab's free faces can set its gap. The melt's height is fixed by an assumed volume for each oxide, which the added thickness mostly repeats.", "note": "This is one small glass. Its step scatters from glass to glass by 0.6 to 1.2 V, depending on the layer, so only the mean of many is a prediction. A state's shares are as our DFT code divides it among the atoms, and another division would give other shares.", "caution": "Some of these results are doubtful; see the notes after them.", "zero_of_the_shifts": "The blank only adds HfO₂ to HfO₂, which should shift nothing, yet its vacuum step lies 0.26 ± 0.05 V from that of the stack with no layer, for an unknown cause. So the zero of these shifts is unsure by about that much, and those from the blank were mostly more negative than the measured ones.", "threshold_shift_of_all_cells_V": {"mean": -0.775, "standard_error": 0.076, "cells": 127, "mean_from_the_stack_with_no_layer": -0.503}, "r2SCAN": {"vacuum_step_hafnia_less_silica_eV": -0.662, "slab_gap_eV": 3.807, "highest_filled_state_shares": {"O": 0.78, "Si": 0.0, "Hf": 0.01, "Dy": 0.0, "Te": 0.19}, "lowest_empty_state_shares": {"O": 0.46, "Si": 0.01, "Hf": 0.06, "Dy": 0.0, "Te": 0.46}, "threshold_shift_V": -0.956, "largest_force_left_eV_per_angstrom": 0.064, "dopants": {"Dy": {"effective_coordination_number": 6.14, "oxygen_bond_angstrom": 2.283, "share_of_its_oxygens_on_Si": 0.0, "share_of_its_oxygens_on_Hf": 0.67}, "Te": {"effective_coordination_number": 3.21, "oxygen_bond_angstrom": 1.913, "share_of_its_oxygens_on_Si": 0.32, "share_of_its_oxygens_on_Hf": 0.37}}, "Si_O_Si_bridges": 45, "oxygens_on_one_Si": 6, "O_O_bonds": 0}, "structure_from_the_learned_potentials": {"cell_angstrom": [10.5, 10.5, 30.0], "elements": "O O O O O O Si Si O Si Si O Si Si O O O Si O O O O O Si O Si O O O O O O Si O O Si Si Si O Si O O O O Si O O O Si O O Si Si Si O Si O O O Si O Si O O O Si O O O Si O O O Hf O Hf O O Hf O O O O O Hf Hf O O O O O O Hf O Hf O O O O Hf O O O O O O Hf Hf Hf Hf O O Hf O O O Hf Hf O O O Hf O O O Hf Hf Hf O Hf O O O Hf Hf O O Hf O O O O O Hf O O O Dy Dy O Te O O O Te Te O O Te O O O O O O Te Te", "tags": "01001011010111000000111110000110010111011001010100001110001000111111111121122112221212221211211211112221111212112222212221212222212112111211211111111111111111111111111", "positions_angstrom": [[6.141, 8.973, 7.444], [10.478, 3.67, 12.189], [9.391, 1.949, 9.204], [10.166, 5.298, 6.398], [0.917, 7.853, 10.106], [6.963, 2.756, 8.556], [8.354, 3.192, 9.272], [10.193, 9.012, 14.128], [1.742, 6.793, 5.626], [4.433, 8.695, 10.626], [8.683, 5.002, 7.004], [8.917, 0.39, 11.256], [8.859, 3.578, 12.234], [3.591, 8.586, 13.525], [5.403, 3.307, 6.598], [3.148, 7.397, 7.802], [1.824, 9.548, 8.127], [3.17, 6.574, 6.398], [3.683, 3.306, 8.576], [4.172, 9.455, 9.193], [5.832, 9.273, 11.218], [8.451, 2.238, 13.083], [9.317, 6.682, 11.09], [3.473, 3.466, 10.193], [4.613, 7.148, 10.252], [0.199, 6.823, 6.148], [8.494, 9.266, 6.72], [4.538, 7.1, 5.669], [6.724, 8.22, 5.148], [3.784, 2.317, 11.341], [2.585, 3.958, 12.95], [7.877, 6.436, 6.782], [0.592, 8.653, 8.714], [1.925, 3.925, 10.42], [10.077, 9.801, 9.197], [9.039, 0.415, 9.654], [0.297, 7.242, 11.48], [6.457, 8.913, 12.675], [7.638, 0.006, 8.958], [7.913, 6.288, 11.786], [5.241, 8.578, 13.678], [3.407, 5.007, 6.649], [8.854, 4.558, 8.577], [1.203, 5.99, 11.963], [5.357, 8.448, 6.087], [8.238, 5.0, 12.79], [4.016, 9.436, 6.429], [5.447, 3.375, 13.15], [8.147, 7.855, 5.938], [7.968, 3.675, 6.318], [6.979, 1.038, 6.611], [7.304, 10.127, 7.431], [3.889, 2.941, 12.887], [5.358, 5.765, 10.042], [7.251, 10.256, 13.173], [4.506, 4.257, 7.565], [0.11, 7.644, 7.55], [5.345, 5.358, 8.478], [7.378, 7.584, 12.574], [3.329, 9.028, 7.877], [9.567, 7.525, 5.17], [6.842, 2.643, 6.946], [8.119, 3.428, 10.828], [9.786, 0.046, 13.739], [3.354, 8.684, 11.874], [8.587, 0.618, 12.813], [4.477, 4.622, 10.748], [3.369, 0.832, 16.68], [6.85, 5.862, 10.647], [1.42, 4.396, 11.895], [0.152, 8.262, 12.749], [3.582, 1.969, 14.153], [10.319, 3.581, 24.85], [3.563, 9.314, 19.217], [10.272, 5.351, 21.197], [10.317, 10.271, 23.324], [5.068, 9.153, 23.037], [6.836, 7.824, 21.044], [5.081, 6.712, 20.733], [5.067, 6.431, 22.838], [5.068, 3.901, 23.028], [6.816, 3.582, 24.847], [5.072, 2.854, 19.248], [8.567, 9.156, 23.032], [5.058, 1.454, 20.723], [6.817, 5.02, 23.318], [10.32, 6.387, 24.79], [10.315, 1.138, 24.801], [3.206, 2.517, 20.915], [1.566, 9.151, 23.033], [10.327, 10.489, 21.073], [1.659, 5.272, 19.276], [1.567, 7.679, 24.421], [3.374, 10.48, 21.103], [1.506, 1.215, 17.335], [8.568, 3.906, 23.035], [8.403, 0.145, 19.25], [7.346, 9.483, 17.057], [8.485, 8.142, 19.163], [3.323, 4.007, 19.449], [5.075, 1.18, 22.84], [8.567, 6.434, 22.835], [3.314, 8.827, 24.852], [3.142, 7.791, 20.48], [1.7, 10.39, 19.111], [4.788, 4.773, 15.184], [6.78, 4.043, 19.447], [1.567, 2.432, 24.426], [8.616, 6.709, 20.691], [5.067, 7.68, 24.424], [1.087, 2.406, 15.814], [6.732, 5.294, 21.164], [10.32, 5.018, 23.318], [3.318, 6.384, 24.793], [1.572, 6.428, 22.836], [10.316, 8.828, 24.848], [3.317, 10.265, 23.323], [10.176, 9.389, 19.167], [6.817, 6.388, 24.792], [6.818, 8.829, 24.85], [8.568, 1.186, 22.84], [1.559, 1.315, 20.701], [1.569, 3.899, 23.031], [3.059, 8.633, 17.281], [3.319, 3.579, 24.849], [3.318, 5.017, 23.318], [8.567, 7.684, 24.42], [5.069, 2.434, 24.422], [3.32, 1.137, 24.793], [6.813, 9.266, 19.585], [1.564, 1.179, 22.843], [10.35, 2.505, 20.74], [8.875, 8.304, 14.774], [6.818, 10.271, 23.325], [8.571, 1.512, 20.737], [6.613, 6.965, 15.862], [10.198, 0.4, 17.488], [8.568, 2.433, 24.427], [8.821, 2.698, 15.856], [6.86, 2.59, 20.98], [6.822, 1.139, 24.801], [8.324, 2.713, 18.878], [6.775, 0.037, 21.209], [1.54, 6.535, 20.777], [2.907, 7.474, 14.445], [8.409, 5.377, 19.239], [0.02, 7.826, 20.538], [8.121, 1.162, 17.211], [10.246, 4.123, 19.176], [5.164, 0.102, 19.155], [6.362, 3.743, 14.895], [5.225, 8.064, 19.118], [10.411, 4.713, 17.026], [3.49, 4.312, 17.433], [1.723, 7.682, 16.336], [4.418, 0.575, 15.15], [0.476, 8.157, 17.774], [6.05, 2.053, 15.72], [4.845, 5.564, 17.0], [6.397, 4.434, 17.239], [0.846, 9.082, 15.278], [1.676, 2.532, 18.816], [3.392, 5.292, 21.203], [5.036, 5.387, 19.222], [3.133, 10.03, 14.136], [8.104, 7.782, 16.522], [10.32, 3.747, 15.462]]}, "structure_after_r2SCAN": {"cell_angstrom": [10.5, 10.5, 30.0], "elements": "O O O O O O Si Si O Si Si O Si Si O O O Si O O O O O Si O Si O O O O O O Si O O Si Si Si O Si O O O O Si O O O Si O O Si Si Si O Si O O O Si O Si O O O Si O O O Si O O O Hf O Hf O O Hf O O O O O Hf Hf O O O O O O Hf O Hf O O O O Hf O O O O O O Hf Hf Hf Hf O O Hf O O O Hf Hf O O O Hf O O O Hf Hf Hf O Hf O O O Hf Hf O O Hf O O O O O Hf O O O Dy Dy O Te O O O Te Te O O Te O O O O O O Te Te", "tags": "01001011010111000000111110000110010111011001010100001110001000111111111121122112221212221211211211112221111212112222212221212222212112111211211111111111111111111111111", "positions_angstrom": [[6.141, 8.973, 7.444], [10.446, 3.701, 12.108], [9.391, 1.949, 9.204], [10.166, 5.298, 6.398], [0.959, 7.856, 10.08], [6.963, 2.756, 8.556], [8.351, 3.191, 9.268], [10.186, 9.149, 14.034], [1.742, 6.793, 5.626], [4.43, 8.729, 10.63], [8.683, 5.002, 7.004], [8.879, 0.416, 11.243], [8.826, 3.651, 12.189], [3.553, 8.696, 13.498], [5.403, 3.307, 6.598], [3.148, 7.397, 7.802], [1.824, 9.548, 8.127], [3.17, 6.574, 6.398], [3.683, 3.306, 8.576], [4.172, 9.455, 9.193], [5.814, 9.347, 11.206], [8.4, 2.326, 13.047], [9.27, 6.858, 11.047], [3.436, 3.523, 10.179], [4.616, 7.184, 10.254], [0.199, 6.823, 6.148], [8.494, 9.266, 6.72], [4.538, 7.1, 5.669], [6.724, 8.22, 5.148], [3.706, 2.378, 11.328], [2.541, 4.073, 12.895], [7.877, 6.436, 6.782], [0.592, 8.653, 8.714], [1.898, 4.037, 10.365], [10.077, 9.801, 9.197], [9.038, 0.417, 9.651], [0.273, 7.335, 11.455], [6.42, 9.003, 12.675], [7.638, 0.006, 8.958], [7.892, 6.395, 11.749], [5.195, 8.71, 13.674], [3.407, 5.007, 6.649], [8.854, 4.558, 8.577], [1.102, 6.052, 11.974], [5.357, 8.448, 6.087], [8.263, 5.1, 12.723], [4.016, 9.436, 6.429], [5.397, 3.459, 13.088], [8.147, 7.855, 5.938], [7.968, 3.675, 6.318], [6.979, 1.038, 6.611], [7.304, 10.127, 7.431], [3.835, 3.048, 12.853], [5.351, 5.8, 10.035], [7.213, 10.348, 13.165], [4.506, 4.257, 7.565], [0.11, 7.644, 7.55], [5.345, 5.358, 8.478], [7.305, 7.651, 12.56], [3.329, 9.028, 7.877], [9.567, 7.525, 5.17], [6.842, 2.643, 6.946], [8.068, 3.46, 10.802], [9.752, 0.18, 13.697], [3.335, 8.743, 11.849], [8.536, 0.716, 12.782], [4.45, 4.67, 10.732], [3.174, 1.018, 16.573], [6.846, 5.913, 10.62], [1.37, 4.473, 11.842], [0.188, 8.42, 12.66], [3.51, 2.111, 14.137], [10.109, 3.909, 24.608], [3.374, 9.663, 19.019], [10.067, 5.679, 20.945], [10.108, 10.599, 23.083], [4.858, 9.481, 22.796], [6.634, 8.151, 20.834], [4.875, 7.038, 20.492], [4.857, 6.759, 22.597], [4.858, 4.23, 22.787], [6.606, 3.91, 24.606], [4.849, 3.201, 19.029], [8.358, 9.484, 22.79], [4.851, 1.798, 20.494], [6.608, 5.348, 23.077], [10.11, 6.715, 24.548], [10.106, 1.466, 24.56], [2.992, 2.865, 20.687], [1.357, 9.48, 22.791], [10.117, 10.826, 20.832], [1.452, 5.626, 19.039], [1.357, 8.007, 24.18], [3.182, 10.824, 20.875], [1.318, 1.544, 17.136], [8.359, 4.234, 22.794], [8.194, 0.476, 19.008], [7.269, 9.756, 16.738], [8.294, 8.486, 18.968], [3.104, 4.352, 19.214], [4.865, 1.508, 22.599], [8.358, 6.762, 22.594], [3.105, 9.155, 24.61], [2.937, 8.132, 20.26], [1.513, 10.738, 18.903], [4.656, 4.971, 14.972], [6.574, 4.372, 19.209], [1.358, 2.76, 24.185], [8.413, 7.035, 20.464], [4.857, 8.008, 24.183], [0.973, 2.826, 15.679], [6.511, 5.622, 20.915], [10.11, 5.346, 23.077], [3.108, 6.713, 24.552], [1.362, 6.757, 22.594], [10.106, 9.157, 24.607], [3.108, 10.594, 23.082], [9.984, 9.728, 18.972], [6.607, 6.716, 24.551], [6.608, 9.158, 24.609], [8.359, 1.514, 22.599], [1.348, 1.672, 20.478], [1.36, 4.227, 22.79], [2.924, 8.857, 17.137], [3.109, 3.907, 24.607], [3.109, 5.345, 23.077], [8.357, 8.012, 24.179], [4.859, 2.762, 24.181], [3.11, 1.465, 24.552], [6.618, 9.593, 19.395], [1.354, 1.507, 22.602], [10.137, 2.842, 20.517], [8.916, 8.345, 14.638], [6.608, 10.6, 23.084], [8.36, 1.848, 20.499], [6.552, 7.184, 15.674], [10.029, 0.724, 17.268], [8.358, 2.761, 24.186], [8.749, 3.075, 15.742], [6.653, 2.932, 20.742], [6.612, 1.467, 24.559], [8.125, 3.041, 18.654], [6.58, 0.382, 20.981], [1.336, 6.884, 20.542], [2.84, 7.608, 14.42], [8.197, 5.719, 18.998], [-0.189, 8.169, 20.347], [7.952, 1.471, 16.984], [10.039, 4.463, 18.954], [4.981, 0.446, 18.933], [6.264, 3.962, 14.827], [5.033, 8.41, 18.919], [10.254, 5.15, 16.82], [3.265, 4.658, 17.186], [1.585, 7.884, 16.27], [4.306, 0.716, 15.123], [0.344, 8.451, 17.653], [6.013, 2.264, 15.648], [4.64, 5.861, 16.723], [6.174, 4.707, 17.012], [0.83, 9.291, 15.177], [1.46, 2.883, 18.604], [3.191, 5.625, 20.952], [4.837, 5.737, 18.945], [3.106, 10.172, 14.049], [8.004, 8.016, 16.374], [10.204, 4.143, 15.298]]}, "notes_on_the_results": {"known_limit": "Where our DFT code holds a lanthanide's 4f shell in the core, it uses pslibrary's PAW files with an added f projector. That projector was set by agreement with VASP, so a repeat in VASP isn't wholly independent. "}, "run_times": ["melt and quench of 2 cells with the learned potential PET-MAD, 64 runs (167 atoms): 2,079 to 9,464 s each on 4 vCPUs (AMD EPYC, Intel Xeon).", "r²SCAN relaxation in our DFT code, 127 runs (167 atoms): 166 to 764 s each on 16 vCPUs (AMD EPYC, Intel Xeon).", "HSE06 single point in our DFT code, 4 runs (167 atoms): 463 to 773 s each on 16 vCPUs (AMD EPYC)."]}